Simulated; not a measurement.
{"formula": "La2Fe4Sb5", "space_group": "Cm", "property": "magnetic ground state among collinear orders", "method": {"name": "r²SCAN", "program": "dft", "known_error": "On metals of V to Ni other than oxides and halides in our tests, it told rightly whether a magnet has a net moment or is an antiferromagnet in 82 of 96, made strong magnets' net moments 14% too large on average, and gave moments to 13 of 22 that have no magnetic order. Its competing phases and elements may have used any of our builds. Put on one zero, their energies agreed within 0.13 meV per atom in nine of ten, but about one magnetic run in fifty ended in another state."}, "notes": ["The moments are spins alone, and a site's is that within a sphere whose radius is about 0.4 of its atom's shortest bond.", "A label such as La2 counts that element's sites, in the structure's order.", "The values with spin–orbit coupling rest on a further run, with no atom moved and the spins started along c. All the others leave it out.", "r²SCAN puts the magnetic metals Cr, Fe and Co too low in energy beside many of their compounds, so one that has been made can seem unstable, most of all where that element is among its competing phases.", "Plain r²SCAN's moments in the antiferromagnetic metals that we tested were about right where the measured ones are large, but 1 to 2 μB too high where those are about 2 μB or less. Plain r²SCAN also gives moments, small or large, to many metals that have no magnetic order."], "caution": "Some of these results are doubtful; see the notes after them.", "structure": {"cell": {"a": 26.904, "b": 4.445, "c": 4.344, "beta": 99.09}, "sites": [["La", "2a", 0, 0, 0], ["La", "2a", 0.3063, 0, 0.3091], ["Fe", "2a", 0.105, 0, 0.6371], ["Fe", "2a", 0.6074, 0, 0.0883], ["Fe", "2a", 0.6558, 0, 0.6752], ["Fe", "2a", 0.7081, 0, 0.2095], ["Sb", "2a", 0.1619, 0, 0.1962], ["Sb", "2a", 0.4043, 0, 0.9043], ["Sb", "2a", 0.5469, 0, 0.5357], ["Sb", "2a", 0.7621, 0, 0.7649], ["Sb", "2a", 0.9032, 0, 0.4024]], "relaxed_in": "r²SCAN", "starting_structure": "a calculated one from the Alexandria database"}, "values": {"magnetic_order": "antiferromagnetic", "kind_of_order_is_decided_in_this_method": true, "net_moment_μB_per_formula_unit": 0.0, "site_moments_μB": {"La2": [0.04, -0.04], "Fe3": [2.88, -2.88], "Fe4": [2.61, -2.61], "Fe2": [2.76, -2.76], "Fe1": [2.74, -2.74]}, "with_spin_orbit": {"sizes_of_spin_moments_μB": {"Fe": {"from": 2.61, "to": 2.88}}}, "without_it_on_the_same_k_points": {"sizes_of_spin_moments_μB": {"Fe": {"from": 2.61, "to": 2.88}}}, "list_of_orders": [{"order": "spins opposed in half of the Fe2–Fe3 pairs at 2.50 Å, none of the Fe1–Fe3 pairs at 2.58 Å and all of the Fe1–Fe4 pairs at 10.54 Å", "energy_meV_per_magnetic_atom": -29}, {"order": "the ground state's order (spins opposed in half of the Fe2–Fe3 pairs at 2.50 Å, none of the Fe1–Fe3 pairs at 2.58 Å and none of the Fe1–Fe4 pairs at 10.54 Å)", "energy_meV_per_magnetic_atom": -29}, {"order": "spins opposed in none of the Fe2–Fe3 pairs at 2.50 Å, half of the Fe1–Fe3 pairs at 2.58 Å and all of the Fe1–Fe4 pairs at 10.54 Å", "energy_meV_per_magnetic_atom": -13.2}, {"order": "parallel spins", "energy_meV_per_magnetic_atom": 0}, {"order": "spins opposed in all of the Fe2–Fe3 pairs at 2.50 Å, half of the Fe1–Fe3 pairs at 2.58 Å and all of the Fe1–Fe4 pairs at 10.54 Å", "energy_meV_per_magnetic_atom": 79}]}, "ground_state": {"method": "r²SCAN", "program": "dft", "energy_above_hull_meV_per_atom": 97}, "notes_on_the_results": {"notes": ["By their coarse meshes of k-points, the list's energies can be several meV off.", "The crystal's relaxation began in space group Imm2 with 11 atoms in the primitive cell, and didn't keep that symmetry.", "Spins are parallel out to 2.60 Å, and opposed in all of the Fe3–Fe4 pairs at 2.64 Å and in all of the Fe2–Fe3 pairs at 2.67 Å.", "This is the lowest state found from 35 collinear starts. The list's distances and energies, per Fe, are from rougher runs with fewer k-points, on the structure relaxed from parallel spins. With the two compared states relaxed and with the full k-points, this state lies 48 meV per Fe below parallel spins. The list leaves out further states, from −12.8 up."]}}